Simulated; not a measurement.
{"formula": "Rb2NdBiS4", "space_group": "P2/m", "property": "refractive index and optical absorption", "method": {"name": "r²SCAN+rVV10 by independent particles, moved to HSE06's gap, without excitons, local fields, phonons or spin–orbit coupling", "program": "our DFT code", "known_error": "We have no test with 4f electrons held in the core, and in our tests on 54 other crystals with direct gaps over 1.2 eV, it missed the refractive index measured below the gap by 3% on average."}, "notes": ["The onsets share the error of HSE06's gap. In our tests on 56 compounds of Tl, Pb or Bi, HSE06 without spin–orbit coupling missed the measured gap by 0.5 eV on average, and was usually too wide.", "Coordinates of k are in the reciprocal axes of the conventional cell.", "The remaining notes are on the crystal's structure and ground state.", "Nd is calculated as trivalent, with its 4f electrons held in the core, so their moment and levels are left out. Its PAW file is pslibrary's, regenerated with an added f projector that was set by agreement with VASP.", "Without spin–orbit coupling, the gap in r²SCAN+rVV10 of a compound of Pb, Bi or Po can be far wider than the real one, as it is in PbTe and Bi₂Te₃."], "structure": {"cell": {"a": 7.228, "b": 4.164, "c": 7.995, "beta": 107.43}, "sites": [["Rb", "1a", 0, 0, 0], ["Rb", "1e", 0.5, 0.5, 0], ["Nd", "1f", 0, 0.5, 0.5], ["Bi", "1g", 0.5, 0, 0.5], ["S", "2m", 0.2343, 0, 0.701], ["S", "2n", 0.2664, 0.5, 0.2982]], "relaxed_in": "r²SCAN+rVV10", "starting_structure": "a calculated one from the Alexandria database"}, "values": {"refractive_index_at_long_wavelengths": 2.43, "electronic_permittivity": 5.89, "refractive_index_at_589_nm": 2.61, "refractive_index_at_589_nm_by_polarisation": {"nearly perpendicular to the ab plane": 2.44, "at 3° from a": 2.68, "along b": 2.71}, "birefringence_at_long_wavelengths": 0.188, "birefringence_at_589_nm": 0.264, "abbe_number": 9.7, "onset_of_direct_absorption_at_1_per_μm_eV": 3.05, "onset_above_band_gap_eV": 0.35, "onset_of_direct_absorption_at_10_per_μm_eV": 3.6, "direct_absorption_at_589_nm_per_μm": 0, "efficiency_of_an_ideal_solar_cell_0.5_μm_thick_by_direct_absorption_percent": 3.8}, "ground_state": {"method": "r²SCAN+rVV10", "program": "our DFT code", "energy_above_hull_meV_per_atom": 0, "magnetic_order_without_4f_moments": "none"}, "notes_on_the_results": {"notes": ["Every transition is moved up by 0.39 eV, which makes the least direct gap 2.91 eV, as in HSE06. The band gap in HSE06 is 2.71 eV, and without phonons nothing is absorbed between the two.", "The transition across r²SCAN+rVV10's least direct gap, at the zone-boundary point k = (0.5, 0, 0), is allowed: its Kane energy 2|p|²/m is 1.30 eV, as a mean over polarisations.", "Some polarisation reaches 1 per μm at 2.93 eV, and at 3.50 eV all of them do, a spread of 0.57 eV. The first polarisation lies nearly perpendicular to the bc plane and the last at 24° from c, 71° apart.", "Up to 10 eV, the mean ε₂, smoothed by 0.1 eV, has peaks of 11 at 4.2 eV, 11 at 5.1 eV and 5.8 at 6.8 eV.", "Sunlight (AM1.5G) offers 3.9 mA/cm² above the band gap of 2.71 eV, of which a film 500 nm thick on a mirror, with no reflection at its front, absorbs 1.7 by direct transitions. With only the radiative loss of a perfect absorber with that gap, a film's efficiency would be 3.8%.", "With Bi, spin–orbit coupling could lower the edge by anything from almost nothing to about 1.2 eV, and no value from this spectrum is corrected for that. If p, d or f levels of Bi form a band edge, spin–orbit coupling mixes them, which can shrink the spread between polarisations. The 4f electrons of Nd are held in the core, so every transition from or to them is missing, and the real crystal can absorb light below these onsets."]}, "run_times": {"this_property": ["Our DFT code, HSE06 single point with band energies (8 atoms, 48 k-points, bands at 7 k-points): 1.9 min on 16 vCPUs (Intel Xeon).", "Our DFT code, r²SCAN+rVV10 single point with independent-particle optics (8 atoms, 72 k-points, 36-point k-mesh for the optics, 81 bands, k·p interpolation between the k-points): 43 s on 4 vCPUs (Intel Xeon).", "Our DFT code, r²SCAN+rVV10 single point with independent-particle optics (8 atoms, 72 k-points, 1 k-point for the optics, 23 empty bands): 25 s on 4 vCPUs (Intel Xeon).", "Together these used 35 vCPU-minutes."]}}